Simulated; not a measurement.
{"formula": "BaSrZnWO6", "space_group": "F-43m", "property": "spin–orbit splittings at the band edges", "method": {"name": "r²SCAN with spin–orbit coupling", "program": "dft", "known_error": "In our tests on 11 semiconductors with no atom heavier than tellurium, r²SCAN's split-off energies were typically 5% under the measured ones (in Carrier and Wei, arXiv:cond-mat/0403409), while its gaps are usually too narrow, and its spin splittings have had only one test against measurement (Sakano et al., arXiv:1205.3005)."}, "notes": ["The bands, and so the gap, were made self-consistent with spin–orbit coupling, with no atom moved.", "The remaining notes are on the crystal's structure and ground state.", "In a wide-gap oxide of Ti, V, Nb, Ta, Mo or W, the gap in r²SCAN is typically 0 to 15% below the measured edge of absorption, by our tests."], "structure": {"cell": {"a": 8.039}, "sites": [["Ba", "4a", 0, 0, 0], ["Sr", "4b", 0.5, 0.5, 0.5], ["Zn", "4c", 0.25, 0.25, 0.25], ["W", "4d", 0.75, 0.75, 0.75], ["O", "24g", 0.5111, 0.25, 0.25]], "relaxed_in": "r²SCAN", "starting_structure": "a calculated one from the Materials Project"}, "values": {"r²SCAN_gap_without_the_coupling_eV": 3.38, "r²SCAN_gap_with_the_coupling_eV": 3.28, "valence_top_at": "L", "conduction_bottom_at": "X", "valence_spin_splitting_meV": 0, "valence_spin_splitting_coefficient_α_eV_Å": "under 0.05", "conduction_spin_splitting_meV": 0, "conduction_spin_splitting_coefficient_α_eV_Å": "under 0.05"}, "measured": ["Measured on BaSrZnWO6 (Fm-3m): band gap 3.5 eV (powder, 295 K, diffuse reflectance)."], "ground_state": {"method": "r²SCAN", "program": "dft", "energy_above_hull_meV_per_atom": 13, "magnetic_order": "none"}, "notes_on_the_results": {"notes": ["Without the coupling, neither edge is a threefold level that lies clear of the other bands, so no split-off energy is given.", "Spins at the valence edge: the band's two branches lie within 1 meV of each other. Near L they have no splitting that is linear in k, or one with a coefficient under 0.05 eV Å. The fit gives about 0.005, which is too small to be resolved here.", "Spins at the conduction edge: the band's two branches lie within 1 meV of each other. Near X they have no splitting that is linear in k, or one with a coefficient under 0.05 eV Å. The fit gives about 0.017, which is too small to be resolved here."]}, "run_times": {"this_property": ["r²SCAN+SOC single point with band energies (10 atoms, 4×4×4 k-mesh, with a search for the band edges over many further k-points): 16 s on 16 vCPUs (AMD EPYC)."]}}